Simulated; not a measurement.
{"formula": "CdI2", "space_group": "P-3m1", "property": "refractive index and optical absorption", "method": {"name": "r²SCAN with spin–orbit coupling, by independent particles, with the shift that would give HSE06's gap without the coupling, and without excitons, local fields or phonons", "program": "dft", "known_error": "In our tests it missed 15 measured gaps of compounds of Tl, Pb or Bi by 0.4 eV on average, mostly too low, and eight refractive indices were 4% too high."}, "notes": ["Each transition is smeared by 0.1 eV, which limits how well an onset is placed.", "Local fields would lower the index and the absorption most for light polarised perpendicular to its layers. In our tests on four layered semiconductors, that index less the one within the layers was 0.2 to 0.6 too high, so a large birefringence may be half the real one, and a small one many times too small or of the wrong sign.", "The onsets share the error of HSE06's gap. In our tests on 31 oxides and halides of Zn, Cd, Ga, In, Ge, Sn or Sb, HSE06's gap was nearly always narrower than the measured one, by 0.55 eV on average.", "The remaining notes are on the crystal's structure and ground state.", "The gap of a halide in r²SCAN+rVV10 is typically 25 to 35% too narrow, by our tests.", "With spin–orbit coupling a gap in r²SCAN+rVV10 is usually too narrow, so it needn't be nearer the real one than the gap without."], "structure": {"cell": {"a": 4.247, "c": 20.691}, "sites": [["Cd", "1a", 0, 0, 0], ["Cd", "2d", "1/3", "2/3", 0.3331], ["I", "2c", 0, 0, 0.25], ["I", "2d", "1/3", "2/3", 0.5838], ["I", "2d", "1/3", "2/3", 0.9169]], "relaxed_in": "r²SCAN+rVV10", "starting_structure": "a calculated one from the Materials Project"}, "values": {"refractive_index_at_long_wavelengths": 2.23, "electronic_permittivity": 4.98, "refractive_index_at_589_nm": 2.34, "refractive_index_at_589_nm_by_polarisation": {"across c": 2.36, "along c": 2.32}, "birefringence_at_long_wavelengths": 0.034, "birefringence_at_589_nm": 0.038, "abbe_number": 15, "onset_of_direct_absorption_at_1_per_μm_eV": 3.36, "onset_above_band_gap_eV": 0.52, "onset_of_direct_absorption_at_10_per_μm_eV": 3.92, "direct_absorption_at_589_nm_per_μm": 0, "efficiency_of_an_ideal_solar_cell_0.5_μm_thick_by_direct_absorption_percent": 2.0}, "measured": ["Measured on CdI2 (phase not stated): electronic permittivity 4.3 (along c, infrared reflectivity).", "Measured on CdI2 (phase not stated): refractive index 2.7 (at 600 nm).", "Measured on CdI2 (phase not stated): size of the birefringence 0.3 (single crystal, at 400 nm, approximate, uniaxial negative, near absorption threshold).", "Measured on CdI2 (phase not stated): size of the birefringence 0.2 (single crystal, at 650 nm, approximate, uniaxial negative)."], "ground_state": {"method": "r²SCAN+rVV10", "program": "dft", "energy_above_hull_meV_per_atom": 0, "magnetic_order": "none"}, "notes_on_the_results": {"notes": ["Every transition is moved up by 0.52 eV, which without the coupling would make the least direct gap 3.31 eV, as in HSE06. The coupling narrows r²SCAN's least direct gap by 0.25 eV, to 2.53 eV, which the shift makes 3.05 eV. It narrows r²SCAN's band gap by 0.30 eV, and the same change turns the 3.14 eV in HSE06 into 2.84 eV.", "Direct absorption that is under 1 per μm, but can still matter in a thick piece, begins at the least direct gap of 3.05 eV.", "Some polarisation reaches 1 per μm at 3.26 eV, and at 3.45 eV all of them do, a spread of 0.19 eV. By axis, it is first reached at 3.45 eV across c and 3.26 eV along c.", "Up to 10 eV, the mean ε₂, smoothed, has peaks of 6.3 at 5.0 eV and 9.1 at 6.8 eV.", "Sunlight (AM1.5G) offers 2.8 mA/cm² above the band gap of 2.84 eV, of which a film 500 nm thick on a mirror, with no reflection at its front, absorbs 0.9 by direct transitions. With only the radiative loss of a perfect absorber with that gap, a film's efficiency would be 2.0%.", "Without the coupling, by the same functional and shift, absorption would reach 1 per μm at 3.57 eV, which is 0.43 eV above its band gap of 3.14 eV; the spread between polarisations would be 0.14 eV; the index at 589 nm would be 2.33; the Abbe number would be 15.7; a film's efficiency would be 1.1%."]}, "run_times": {"this_property": ["r²SCAN single point, 2 runs (9 atoms): 7 s (36 k-points) and 17 s (162 k-points) on 4 vCPUs (AMD EPYC).", "r²SCAN single point with band energies, 3 runs (9 atoms, 36 k-points): from 12 s (bands at 22 k-points) to 16 s (bands at 34 k-points) on 4 vCPUs (AMD EPYC), summing to 41 s.", "HSE06 single point with band energies (9 atoms, 36 k-points, bands at 3 k-points): 34 s on 16 vCPUs (AMD EPYC).", "r²SCAN+SOC single point with band energies (9 atoms, 36 k-points, with a search for the band edges over many further k-points): 12 s on 16 vCPUs (AMD EPYC).", "r²SCAN+SOC single point with independent-particle optics (9 atoms, 36 k-points, 2,304-point k-mesh for the optics, 112 empty bands): 45 min on 16 vCPUs (AMD EPYC).", "r²SCAN single point with independent-particle optics (9 atoms, 36 k-points, 2,304-point k-mesh for the optics, 56 empty bands): 97 s on 16 vCPUs (AMD EPYC).", "r²SCAN single point with independent-particle optics (9 atoms, 98 k-points, 56 empty bands): 8.2 min on 4 vCPUs (AMD EPYC).", "Together these used 13 vCPU-hours."]}}